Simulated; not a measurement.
{"series": "Nb adatoms on faces of Al", "what_changes": "the face", "about": "These values are gathered from the members' own records, and the series may have further members that aren't given here. A pair of members is compared in the methods that have both. The methods disagree on it if two put it in opposite orders, each by more than any stated margin, and it's otherwise too close to tell if one is within that margin. Signs are counted likewise. A percentage is null where the mean size is within the margin. Agreement between methods doesn't show that they're right.", "quantities": [{"quantity": "barrier for exchange with a surface atom, in eV", "methods_and_checks": ["Plane-wave PAW in the DFT code. Sites and paths were searched on a learned potential that was corrected to each member's first method, and were converged in every semilocal one, while any hybrid's values are single points. In an exchange the adatom takes a surface atom's place, and that atom becomes the adatom. On flat faces, mostly of metals, r²SCAN+rVV10's barriers have a median error of 26% against 87 measurements, which misses our mark of 20%."], "members": [{"member": "Al(100)", "note": "Its own record lists a doubt, and the adatom is only metastable on the surface.", "r²SCAN+rVV10": 0.258, "PBEsol": 0.141, "RPBE": 0.143}, {"member": "Al(110)", "note": "Its own record lists a doubt, and the adatom is only metastable on the surface. A rearranged structure has an adsorption energy of -6.70 eV in r²SCAN+rVV10.", "r²SCAN+rVV10": 0.087, "PBEsol": 0.059, "RPBE": 0.079}, {"member": "Al(111)", "note": "Its own record lists a doubt.", "r²SCAN+rVV10": 0.693, "PBEsol": 0.479, "RPBE": 0.421}], "agreement": {"margin": 0.02, "all methods": {"on_each_member's_sign": {"agree": 3, "disagree": 0}, "on_each_pair's_order": {"agree": 3, "disagree": 0}}, "PBEsol against r²SCAN+rVV10": {"on_each_member's_sign": {"agree": 3, "disagree": 0}, "on_each_pair's_order": {"agree": 3, "disagree": 0}, "mean_difference": -0.12, "mean_absolute_difference_as_percent_of_the_mean_size": 34.6, "mean_absolute_difference_in_changes_between_members_as_percent_of_their_mean_size": 30.7}, "RPBE against r²SCAN+rVV10": {"on_each_member's_sign": {"agree": 3, "disagree": 0}, "on_each_pair's_order": {"agree": 3, "disagree": 0}, "mean_difference": -0.132, "mean_absolute_difference_as_percent_of_the_mean_size": 38.1, "mean_absolute_difference_in_changes_between_members_as_percent_of_their_mean_size": 43.6}}}, {"quantity": "adsorption energy, in eV", "methods_and_checks": ["Plane-wave PAW in the DFT code. Sites and paths were searched on a learned potential that was corrected to each member's first method, and were converged in every semilocal one, while any hybrid's values are single points. An adsorption energy is from the clean slab and the free atom, and is negative where the atom binds. Against 26 measured adsorption energies of metal atoms, nearly all on metals, r²SCAN+rVV10's median error is 26% (0.53 eV; always guessing the measured median gives 15%), and it binds too strongly in 21. That misses our mark of 10%."], "members": [{"member": "Al(100)", "note": "Its own record lists a doubt, and the adatom is only metastable on the surface.", "r²SCAN+rVV10": -4.379, "PBEsol": -5.402, "RPBE": -4.462}, {"member": "Al(110)", "note": "Its own record lists a doubt, and the adatom is only metastable on the surface. A rearranged structure has an adsorption energy of -6.70 eV in r²SCAN+rVV10.", "r²SCAN+rVV10": -5.26, "PBEsol": -6.217, "RPBE": -5.157}, {"member": "Al(111)", "note": "Its own record lists a doubt.", "r²SCAN+rVV10": -3.654, "PBEsol": -4.518, "RPBE": -3.599}], "agreement": {"margin": 0.02, "all methods": {"on_each_member's_sign": {"agree": 3, "disagree": 0}, "on_each_pair's_order": {"agree": 3, "disagree": 0}}, "PBEsol against r²SCAN+rVV10": {"on_each_member's_sign": {"agree": 3, "disagree": 0}, "on_each_pair's_order": {"agree": 3, "disagree": 0}, "mean_difference": -0.948, "mean_absolute_difference_as_percent_of_the_mean_size": 21.4, "mean_absolute_difference_in_changes_between_members_as_percent_of_their_mean_size": 9.9}, "RPBE against r²SCAN+rVV10": {"on_each_member's_sign": {"agree": 3, "disagree": 0}, "on_each_pair's_order": {"agree": 3, "disagree": 0}, "mean_difference": 0.025, "mean_absolute_difference_as_percent_of_the_mean_size": 1.8, "mean_absolute_difference_in_changes_between_members_as_percent_of_their_mean_size": 11.6}}}]}